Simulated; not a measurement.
{"formula": "La2CuAl3", "space_group": "Fmmm", "property": "orbital make-up of the electronic states", "method": {"name": "r²SCAN, with Löwdin's projections of the states", "program": "our DFT code", "known_error": "In our tests on 61 crystals, our DFT code and VASP agreed within 0.05 eV on a centre and 1 point on a share nine times in ten, but another choice of orbitals often changes a share by 10 to 60% of itself, and typically moves a centre by 0.1 eV, or by 0.3 for an early metal's d and 0.7 for a metal's p."}, "notes": ["Our DFT code projects the states on free atoms' orbitals, made orthogonal by Löwdin's method, and our own script averages over energy, so counts and shares are approximate.", "A shell's centre is the mean energy of the middle 80% of its filled states, over all its element's atoms, and its marks are the means around their 10% and 90% points. Its count includes its share of the bonds, so a formally empty shell has one too.", "Energies are from the Fermi level, and states are counted down to −12 eV, or −17 for La 5d and Al 3p. A shell may have gaps between its marks, so its centre is a mean and needn't be a level. Weight in a distant band can pull a mark far out, and the centre too.", "Densities of states are of both spins, and are converged to about 5%, except beside narrow peaks and in dips. Those at the Fermi level are averaged over about 0.1 eV, so beside a steep edge they take in its tail.", "The rest of the states lies in shells that aren't named, such as most elements' outer s, or in no orbital, as between the atoms. Most metals' empty p shells aren't projected on, so their neighbours' counts and shares take in part of that weight.", "The d shell of La is wide enough to take in part of the neighbours' states, so its weight in the filled states and at the Fermi level can be too high.", "The f shell of La is empty in the free atom, so its count is mixed in from other states, and its weight in the filled states and at the Fermi level depends much on the projection."], "structure": {"cell": {"a": 8.131, "b": 9.086, "c": 15.721}, "sites": [["La", "8f", 0.25, 0.25, 0.25], ["La", "8g", 0.24, 0, 0], ["Cu", "8i", 0, 0, 0.1676], ["Al", "8i", 0, 0, 0.3313], ["Al", "16m", 0, 0.2493, 0.0851]], "relaxed_in": "r²SCAN", "starting_structure": "a calculated one from the Alexandria database"}, "values": {"filled_shells": {"La 5d": {"electrons_per_atom": 2.2, "centre_eV": -1.77, "lower_mark_eV": -5.2, "upper_mark_eV": -0.2}, "La 4f": {"electrons_per_atom": 0.1, "centre_eV": -1.32, "lower_mark_eV": -3.7, "upper_mark_eV": -0.2}, "Cu 3d": {"electrons_per_atom": 9.7, "centre_eV": -2.9, "lower_mark_eV": -3.3, "upper_mark_eV": -2.5}, "Al 3p": {"electrons_per_atom": 2.3, "centre_eV": -1.87, "lower_mark_eV": -5.7, "upper_mark_eV": -0.3}}, "states_at_the_fermi_level_per_eV_per_atom": 0.82, "mean_states_per_eV_per_atom_in_ranges_from_the_fermi_level": {"−1.5 to 0 eV": 0.76, "−0.3 to 0 eV": 0.76, "0 to 0.3 eV": 0.66, "0 to 1.5 eV": 0.5}, "shares_at_the_fermi_level_percent": {"La 5d": 54, "Al 3p": 33, "Cu 3d": 3, "La 4f": 3, "the rest": 6}, "states_at_the_fermi_level_per_eV_per_atom_of_its_element": {"La 5d": 1.34, "La 4f": 0.075, "Cu 3d": 0.16, "Al 3p": 0.54}}, "ground_state": {"method": "r²SCAN", "program": "our DFT code", "energy_above_hull_meV_per_atom": 72, "magnetic_order": "none"}, "notes_on_the_results": {"notes": ["Within 1.5 eV of the Fermi level the density of states, per eV and atom and averaged over about 0.1 eV, is highest (1.14) at −0.50 eV. It stays above half of that from −1.43 to +0.53 eV. Within 1.5 eV of the Fermi level it is lowest (0.26) at +1.30 eV.", "The remaining notes are on the crystal's structure and ground state.", "Another structure of this formula, one from Alexandria in space group P6_3/mmc, lies 35 meV per atom below the crystal."]}, "run_times": {"this_property": ["Our DFT code, r²SCAN single point with density of states (12 atoms, 7×7×7 k-mesh, 12×12×12 k-mesh for the density of states): 39 s on 16 vCPUs (AMD EPYC)."]}}